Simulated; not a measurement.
{"formula": "LaSc2Ag2", "space_group": "P4/mbm", "property": "Bader charges", "method": {"name": "r²SCAN, with Bader's analysis of the density", "program": "our DFT code", "known_error": "In our tests on over 100 crystals, our DFT code's and VASP's mean charges of an element differed by 0.01 e in the median, and by about 0.3 e at most, in perchlorates, where our DFT code's match a calculation with all the electrons."}, "notes": ["A Bader charge is not an oxidation state: in a salt it's usually smaller, and in an alloy it also counts how the atoms share the space.", "Our own script averages the atoms' charges, and gives any maximum of the density on a bond between two like atoms of a non-metal or metalloid to those atoms.", "Electrons between the atoms, as in an electride, count as an atom's unless the density has a maximum there.", "The remaining notes are on the crystal's structure and ground state.", "r²SCAN can give a metal moments that are too large, or that the real one lacks, and can choose the wrong order."], "caution": "The crystal's structure or ground state is in some doubt; see the notes after the results.", "values": {"mean_charges_e": {"La": 0.77, "Sc": 1.35, "Ag": -1.74}, "mean_basin_volumes_Å3": {"La": 26.5, "Sc": 13.3, "Ag": 30.3}}, "structure": {"cell": {"a": 8.405, "c": 3.22}, "sites": [["La", "2a", 0, 0, 0], ["Sc", "4g", 0.1395, 0.6395, 0], ["Ag", "4h", 0.3463, 0.8463, 0.5]], "relaxed_in": "r²SCAN", "starting_structure": "a calculated one from the Alexandria database"}, "ground_state": {"method": "r²SCAN", "program": "our DFT code", "energy_above_hull_meV_per_atom": 88, "magnetic_order": "ferromagnetic", "kind_of_order_is_decided_in_this_method": false}, "notes_on_the_results": {"notes": ["The remaining notes are on the crystal's structure and ground state.", "The magnetic order is undecided, since the lowest states are too close to rank with confidence."]}, "run_times": {"this_property": ["Our DFT code, r²SCAN single point with Bader charges (10 atoms, 360 k-points, spin-polarised): 80 s on 4 vCPUs (Intel Xeon)."]}}